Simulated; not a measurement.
{"formula": "HfIrCuSn", "space_group": "F-43m", "property": "refractive index and optical absorption", "method": {"name": "r²SCAN by independent particles, moved to HSE06's gap, without excitons, local fields, phonons or spin–orbit coupling", "program": "dft", "known_error": "In our tests on 54 crystals with direct gaps over 1.2 eV, it missed the refractive index measured below the gap by 3% on average, while Abbe numbers were about a quarter too high, and absorption near the edge was often only half the measured."}, "notes": ["The onsets share the error of HSE06's gap. In our tests on nine compounds of Pd, Pt or Ir without moments, none an oxide, fluoride or chloride, HSE06 missed the measured gap by 0.3 eV on average, either way.", "The remaining notes are on the crystal's structure and ground state.", "In an intermetallic compound, boride, carbide or silicide of a transition metal, the gap in r²SCAN can be too wide as well as too narrow."], "caution": "Some of these results are doubtful; see the notes after them.", "structure": {"cell": {"a": 6.436}, "sites": [["Hf", "4a", 0, 0, 0], ["Ir", "4c", 0.25, 0.25, 0.25], ["Cu", "4d", 0.75, 0.75, 0.75], ["Sn", "4b", 0.5, 0.5, 0.5]], "relaxed_in": "r²SCAN", "starting_structure": "a calculated one from the Open Quantum Materials Database"}, "values": {"refractive_index_at_long_wavelengths": 4.61, "electronic_permittivity": 21.3, "refractive_index_at_589_nm": 6.95, "abbe_number": null, "onset_of_direct_absorption_at_1_per_μm_eV": 1.43, "onset_above_band_gap_eV": 0.81, "onset_of_direct_absorption_at_10_per_μm_eV": 1.8, "direct_absorption_at_589_nm_per_μm": 43, "efficiency_of_an_ideal_solar_cell_0.5_μm_thick_by_direct_absorption_percent": 9.5}, "ground_state": {"method": "r²SCAN", "program": "dft", "energy_above_hull_meV_per_atom": 103, "magnetic_order": "none"}, "notes_on_the_results": {"notes": ["Every transition is moved up by 0.50 eV, which makes the least direct gap 1.43 eV, as in HSE06. The band gap in HSE06 is 0.62 eV, and without phonons nothing is absorbed between the two.", "The transition across r²SCAN's least direct gap, at L, is allowed: its Kane energy 2|p|²/m is 1.86 eV, as a mean over polarisations. That is summed over the 2 transitions within about 0.03 eV of the lowest.", "Up to 8 eV, the mean ε₂, smoothed by 0.1 eV, has 6 peaks, of which the lowest in energy and the most prominent are 45 at 2.2 eV, 22 at 2.9 eV, 21 at 3.6 eV and 19 at 5.3 eV.", "Light of 589 nm lies above the direct gap, so the index there is the real part of a complex one, which we haven't tested and which can change fast with the wavelength. The index doesn't rise from 656 nm to 486, where it is 6.92 and 2.90, so it has no Abbe number.", "Sunlight (AM1.5G) offers 61.6 mA/cm² above the band gap of 0.62 eV, of which a film 500 nm thick on a mirror, with no reflection at its front, absorbs 31.3 by direct transitions. With only the radiative loss of a perfect absorber with that gap, a film's efficiency would be 9.5%. With so indirect a gap a real film also absorbs with a phonon's help, as silicon does, and could be far more efficient.", "Spin–orbit coupling, which is left out, widens the band gap by 0.07 eV, but hardly changes the least direct one."]}, "run_times": {"this_property": ["HSE06 single point with band energies (4 atoms, 6×6×6 k-mesh, bands at 2 k-points): 15 s on 16 vCPUs (AMD EPYC).", "r²SCAN single point with independent-particle optics (4 atoms, 8×8×8 k-mesh, 63 bands, k·p interpolation between the k-points): 35 s on 4 vCPUs (AMD EPYC).", "r²SCAN single point with independent-particle optics (4 atoms, 8×8×8 k-mesh, 1 k-point for the optics, 17 empty bands): 10 s on 4 vCPUs (AMD EPYC).", "Together these used 7.0 vCPU-minutes."]}}